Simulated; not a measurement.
{"series": "A molecule breaks one of a surface atom's bonds (the etchant: HF; the proton's relay: none; the surface: Si(100)-(2×1), with one H on each dimer atom; the site: 1; the bond: to *SiH (a dimer bond); the atom's bonds to the solid: 3)", "what_changes": "the atom's end groups", "about": "These values are gathered from the members' own records, and the series may have further members that aren't given here. A pair of members is compared in the methods that have both. The methods disagree on it if two put it in opposite orders, each by more than any stated margin, and it's otherwise too close to tell if one is within that margin. Signs are counted likewise. A percentage is null where the mean size is within the margin. Agreement between methods doesn't show that they're right.", "quantities": [{"quantity": "the barrier from the lowest earlier minimum on the surface to the saddle, in eV", "methods_and_checks": ["Plane-wave PAW DFT on slabs in VASP 6.6.1, with no zero-point terms. A learned potential proposed the structures, r²SCAN+rVV10 converged them, and any other method is a single point on those. Where 17 saddles from the same search were set against experiments, mostly for small molecules on silicon and metals, r²SCAN+rVV10's energy from the gas was off by 0.38 eV on average (70% of their mean size), and too low in 16. Against seven measured activation energies of eliminations from silanes, halodisilanes and germanes in the gas, r²SCAN+rVV10 with zero-point terms was off by 0.18 eV on average (8%), and missed our mark on the changes between like reactions (0.28 eV off, or about 100% of their mean size). On those molecules ωB97M-V (7%) and CCSD(T) (5%) met our marks. The highest step of one atom's removal didn't predict the measured activation energies of eight whole etches of Si and SiO₂, and missed our mark. Three of those, all by halogens or their atoms, had a stage for which no path to a stable product was found, and the other five were off by 0.8 eV on average (about 80%). These checks, and any counts of repeated searches, are from calculations in our DFT code, another code. The quickest 26 of 28 steps that were searched afresh in both codes had the same sort of outcome, though in one a search found only a part of the path. Their r²SCAN+rVV10 barriers and other energies differed by a mean 0.018 eV (under 2%), and by at most 0.05 eV but for two reaction energies (0.13 and 0.28 eV), whose searches probably found different products. The other 2 weren't compared. RPBE has no dispersion term, so can put a state that dispersion binds, as it does a large adsorbed molecule, far too high. The methods' agreement is therefore also counted without it. A value “on a cluster” is a hybrid's on the slab, corrected to the named method on a cluster that is cut from it, and so isn't independent of that hybrid's."], "members": [{"note": "Its own record lists a doubt.", "r²SCAN+rVV10": 1.56, "HSE06-D3(BJ)": 1.73, "rev-vdW-DF2": 1.46, "RPBE": 1.72, "ωB97M-V on a cluster": 1.72}, {"note": "Its own record lists a doubt.", "r²SCAN+rVV10": 1.69, "HSE06-D3(BJ)": 1.84, "rev-vdW-DF2": 1.6, "RPBE": 1.69}, {"note": "Its own record lists a doubt.", "r²SCAN+rVV10": 1.62, "HSE06-D3(BJ)": 1.78, "rev-vdW-DF2": 1.51, "RPBE": 1.62, "ωB97M-V on a cluster": 1.78}, {"note": "Its own record lists a doubt.", "r²SCAN+rVV10": 1.73, "HSE06-D3(BJ)": 1.85, "rev-vdW-DF2": 1.62, "RPBE": 1.81, "ωB97M-V on a cluster": 1.86}, {"note": "Its own record lists a doubt.", "r²SCAN+rVV10": 1.67, "HSE06-D3(BJ)": 1.78, "rev-vdW-DF2": 1.56, "RPBE": 1.74, "ωB97M-V on a cluster": 1.79}]}, {"quantity": "the largest rise on the whole way from the reactants to the products, any desorption included, in eV", "methods_and_checks": ["Plane-wave PAW DFT on slabs in VASP 6.6.1, with no zero-point terms. A learned potential proposed the structures, r²SCAN+rVV10 converged them, and any other method is a single point on those. Where 17 saddles from the same search were set against experiments, mostly for small molecules on silicon and metals, r²SCAN+rVV10's energy from the gas was off by 0.38 eV on average (70% of their mean size), and too low in 16. Against seven measured activation energies of eliminations from silanes, halodisilanes and germanes in the gas, r²SCAN+rVV10 with zero-point terms was off by 0.18 eV on average (8%), and missed our mark on the changes between like reactions (0.28 eV off, or about 100% of their mean size). On those molecules ωB97M-V (7%) and CCSD(T) (5%) met our marks. The highest step of one atom's removal didn't predict the measured activation energies of eight whole etches of Si and SiO₂, and missed our mark. Three of those, all by halogens or their atoms, had a stage for which no path to a stable product was found, and the other five were off by 0.8 eV on average (about 80%). These checks, and any counts of repeated searches, are from calculations in our DFT code, another code. The quickest 26 of 28 steps that were searched afresh in both codes had the same sort of outcome, though in one a search found only a part of the path. Their r²SCAN+rVV10 barriers and other energies differed by a mean 0.018 eV (under 2%), and by at most 0.05 eV but for two reaction energies (0.13 and 0.28 eV), whose searches probably found different products. The other 2 weren't compared. RPBE has no dispersion term, so can put a state that dispersion binds, as it does a large adsorbed molecule, far too high. The methods' agreement is therefore also counted without it. A value “on a cluster” is a hybrid's on the slab, corrected to the named method on a cluster that is cut from it, and so isn't independent of that hybrid's."], "members": [{"note": "Its own record lists a doubt.", "r²SCAN+rVV10": 1.56, "HSE06-D3(BJ)": 1.73, "rev-vdW-DF2": 1.46, "RPBE": 1.72, "ωB97M-V on a cluster": 1.72}, {"note": "Its own record lists a doubt.", "r²SCAN+rVV10": 1.69, "HSE06-D3(BJ)": 1.84, "rev-vdW-DF2": 1.6, "RPBE": 1.69}, {"note": "Its own record lists a doubt.", "r²SCAN+rVV10": 1.62, "HSE06-D3(BJ)": 1.78, "rev-vdW-DF2": 1.51, "RPBE": 1.62, "ωB97M-V on a cluster": 1.78}, {"note": "Its own record lists a doubt.", "r²SCAN+rVV10": 1.73, "HSE06-D3(BJ)": 1.85, "rev-vdW-DF2": 1.62, "RPBE": 1.81, "ωB97M-V on a cluster": 1.86}, {"note": "Its own record lists a doubt.", "r²SCAN+rVV10": 1.67, "HSE06-D3(BJ)": 1.78, "rev-vdW-DF2": 1.56, "RPBE": 1.74, "ωB97M-V on a cluster": 1.79}]}, {"quantity": "the saddle's energy from the gas, in eV", "methods_and_checks": ["Plane-wave PAW DFT on slabs in VASP 6.6.1, with no zero-point terms. A learned potential proposed the structures, r²SCAN+rVV10 converged them, and any other method is a single point on those. Where 17 saddles from the same search were set against experiments, mostly for small molecules on silicon and metals, r²SCAN+rVV10's energy from the gas was off by 0.38 eV on average (70% of their mean size), and too low in 16. Against seven measured activation energies of eliminations from silanes, halodisilanes and germanes in the gas, r²SCAN+rVV10 with zero-point terms was off by 0.18 eV on average (8%), and missed our mark on the changes between like reactions (0.28 eV off, or about 100% of their mean size). On those molecules ωB97M-V (7%) and CCSD(T) (5%) met our marks. The highest step of one atom's removal didn't predict the measured activation energies of eight whole etches of Si and SiO₂, and missed our mark. Three of those, all by halogens or their atoms, had a stage for which no path to a stable product was found, and the other five were off by 0.8 eV on average (about 80%). These checks, and any counts of repeated searches, are from calculations in our DFT code, another code. The quickest 26 of 28 steps that were searched afresh in both codes had the same sort of outcome, though in one a search found only a part of the path. Their r²SCAN+rVV10 barriers and other energies differed by a mean 0.018 eV (under 2%), and by at most 0.05 eV but for two reaction energies (0.13 and 0.28 eV), whose searches probably found different products. The other 2 weren't compared. RPBE has no dispersion term, so can put a state that dispersion binds, as it does a large adsorbed molecule, far too high. The methods' agreement is therefore also counted without it. A value “on a cluster” is a hybrid's on the slab, corrected to the named method on a cluster that is cut from it, and so isn't independent of that hybrid's."], "members": [{"note": "Its own record lists a doubt.", "r²SCAN+rVV10": 1.36, "HSE06-D3(BJ)": 1.56, "rev-vdW-DF2": 1.28, "RPBE": 1.72, "ωB97M-V on a cluster": 1.58}, {"note": "Its own record lists a doubt.", "r²SCAN+rVV10": 1.04, "HSE06-D3(BJ)": 1.26, "rev-vdW-DF2": 0.98, "RPBE": 1.4, "ωB97M-V on a cluster": 1.27}, {"note": "Its own record lists a doubt.", "r²SCAN+rVV10": 1.12, "HSE06-D3(BJ)": 1.34, "rev-vdW-DF2": 1.05, "RPBE": 1.43, "ωB97M-V on a cluster": 1.35}, {"note": "Its own record lists a doubt.", "r²SCAN+rVV10": 1.38, "HSE06-D3(BJ)": 1.56, "rev-vdW-DF2": 1.3, "RPBE": 1.81, "ωB97M-V on a cluster": 1.58}, {"note": "Its own record lists a doubt.", "r²SCAN+rVV10": 1.31, "HSE06-D3(BJ)": 1.48, "rev-vdW-DF2": 1.24, "RPBE": 1.73, "ωB97M-V on a cluster": 1.5}]}, {"quantity": "the adsorption energy, in eV", "methods_and_checks": ["Plane-wave PAW DFT on slabs in VASP 6.6.1, with no zero-point terms. A learned potential proposed the structures, r²SCAN+rVV10 converged them, and any other method is a single point on those. Where 17 saddles from the same search were set against experiments, mostly for small molecules on silicon and metals, r²SCAN+rVV10's energy from the gas was off by 0.38 eV on average (70% of their mean size), and too low in 16. Against seven measured activation energies of eliminations from silanes, halodisilanes and germanes in the gas, r²SCAN+rVV10 with zero-point terms was off by 0.18 eV on average (8%), and missed our mark on the changes between like reactions (0.28 eV off, or about 100% of their mean size). On those molecules ωB97M-V (7%) and CCSD(T) (5%) met our marks. The highest step of one atom's removal didn't predict the measured activation energies of eight whole etches of Si and SiO₂, and missed our mark. Three of those, all by halogens or their atoms, had a stage for which no path to a stable product was found, and the other five were off by 0.8 eV on average (about 80%). These checks, and any counts of repeated searches, are from calculations in our DFT code, another code. The quickest 26 of 28 steps that were searched afresh in both codes had the same sort of outcome, though in one a search found only a part of the path. Their r²SCAN+rVV10 barriers and other energies differed by a mean 0.018 eV (under 2%), and by at most 0.05 eV but for two reaction energies (0.13 and 0.28 eV), whose searches probably found different products. The other 2 weren't compared. RPBE has no dispersion term, so can put a state that dispersion binds, as it does a large adsorbed molecule, far too high. The methods' agreement is therefore also counted without it. A value “on a cluster” is a hybrid's on the slab, corrected to the named method on a cluster that is cut from it, and so isn't independent of that hybrid's."], "members": [{"note": "Its own record lists a doubt.", "r²SCAN+rVV10": -0.2, "HSE06-D3(BJ)": -0.17, "rev-vdW-DF2": -0.17, "RPBE": 0.01, "ωB97M-V on a cluster": -0.15}, {"note": "Its own record lists a doubt.", "r²SCAN+rVV10": -0.65, "HSE06-D3(BJ)": -0.58, "rev-vdW-DF2": -0.62, "RPBE": -0.28}, {"note": "Its own record lists a doubt.", "r²SCAN+rVV10": -0.5, "HSE06-D3(BJ)": -0.44, "rev-vdW-DF2": -0.47, "RPBE": -0.19, "ωB97M-V on a cluster": -0.43}, {"note": "Its own record lists a doubt.", "r²SCAN+rVV10": -0.36, "HSE06-D3(BJ)": -0.29, "rev-vdW-DF2": -0.32, "RPBE": -0.01, "ωB97M-V on a cluster": -0.27}, {"note": "Its own record lists a doubt.", "r²SCAN+rVV10": -0.36, "HSE06-D3(BJ)": -0.3, "rev-vdW-DF2": -0.32, "RPBE": -0.01, "ωB97M-V on a cluster": -0.29}]}, {"quantity": "the reaction energy, in eV", "methods_and_checks": ["Plane-wave PAW DFT on slabs in VASP 6.6.1, with no zero-point terms. A learned potential proposed the structures, r²SCAN+rVV10 converged them, and any other method is a single point on those. Where 17 saddles from the same search were set against experiments, mostly for small molecules on silicon and metals, r²SCAN+rVV10's energy from the gas was off by 0.38 eV on average (70% of their mean size), and too low in 16. Against seven measured activation energies of eliminations from silanes, halodisilanes and germanes in the gas, r²SCAN+rVV10 with zero-point terms was off by 0.18 eV on average (8%), and missed our mark on the changes between like reactions (0.28 eV off, or about 100% of their mean size). On those molecules ωB97M-V (7%) and CCSD(T) (5%) met our marks. The highest step of one atom's removal didn't predict the measured activation energies of eight whole etches of Si and SiO₂, and missed our mark. Three of those, all by halogens or their atoms, had a stage for which no path to a stable product was found, and the other five were off by 0.8 eV on average (about 80%). These checks, and any counts of repeated searches, are from calculations in our DFT code, another code. The quickest 26 of 28 steps that were searched afresh in both codes had the same sort of outcome, though in one a search found only a part of the path. Their r²SCAN+rVV10 barriers and other energies differed by a mean 0.018 eV (under 2%), and by at most 0.05 eV but for two reaction energies (0.13 and 0.28 eV), whose searches probably found different products. The other 2 weren't compared. RPBE has no dispersion term, so can put a state that dispersion binds, as it does a large adsorbed molecule, far too high. The methods' agreement is therefore also counted without it. A value “on a cluster” is a hybrid's on the slab, corrected to the named method on a cluster that is cut from it, and so isn't independent of that hybrid's."], "members": [{"note": "Its own record lists a doubt.", "r²SCAN+rVV10": -1.2, "HSE06-D3(BJ)": -1.02, "rev-vdW-DF2": -1.06, "RPBE": -0.57, "ωB97M-V on a cluster": -1.27}, {"note": "Its own record lists a doubt.", "r²SCAN+rVV10": -1.53, "HSE06-D3(BJ)": -1.35, "rev-vdW-DF2": -1.37, "RPBE": -0.86, "ωB97M-V on a cluster": -1.61}, {"note": "Its own record lists a doubt.", "r²SCAN+rVV10": -1.52, "HSE06-D3(BJ)": -1.32, "rev-vdW-DF2": -1.36, "RPBE": -0.91, "ωB97M-V on a cluster": -1.56}, {"note": "Its own record lists a doubt.", "r²SCAN+rVV10": -1.21, "HSE06-D3(BJ)": -1.03, "rev-vdW-DF2": -1.07, "RPBE": -0.54, "ωB97M-V on a cluster": -1.29}, {"note": "Its own record lists a doubt.", "r²SCAN+rVV10": -1.31, "HSE06-D3(BJ)": -1.12, "rev-vdW-DF2": -1.16, "RPBE": -0.64, "ωB97M-V on a cluster": -1.37}]}]}